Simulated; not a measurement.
{"formula": "BaScSi", "space_group": "P4/nmm", "property": "magnetic moments under pressure", "method": {"name": "r²SCAN, from cells of slightly less and more volume with the shape and atoms relaxed, at 0 K", "program": "dft", "known_error": "In our tests of r²SCAN on three strongly magnetic metals, the net moment's fall with pressure was within 12% of the measured one in two of them, but three times too small in YFe₂, and in 29 crystals whose d ln m/d ln V was 1 or more, another meta-GGA found no magnetic order in half, and typically differed by a factor of two in the rest."}, "notes": ["The remaining notes are on the crystal's structure and ground state.", "r²SCAN can give a metal moments that are too large, or that the real one lacks, and can choose the wrong order."], "values": {"log_moment_slope_with_log_volume": 1.31, "hydrostatic_bulk_modulus_GPa": 38.6}, "structure": {"origin_choice": 2, "cell": {"a": 4.817, "c": 7.583}, "sites": [["Ba", "2c", 0.25, 0.25, 0.3567], ["Sc", "2a", 0.75, 0.25, 0], ["Si", "2c", 0.25, 0.25, 0.8181]], "relaxed_in": "r²SCAN", "starting_structure": "a calculated one from the Alexandria database"}, "ground_state": {"method": "r²SCAN", "program": "dft", "energy_above_hull_meV_per_atom": 46, "magnetic_order": "ferromagnetic"}, "notes_on_the_results": {"notes": ["With 2% less and more volume (steps of 0.02 in ln V), and the shape and atoms relaxed, in the same magnetic order, the pressure changes by +0.82 and −0.73 GPa, which is a bulk modulus of 38.6 GPa. Each 1% of volume changes a by 0.25% and c by 0.50%.", "The integral of the spin density's size, which is 0.31 μB per atom, changes by −2.65% when squeezed and by +2.60% when stretched, so d ln m/d ln V is 1.31. The net moment changes by −0.022 and +0.022 μB per formula unit."]}, "run_times": {"this_property": ["r²SCAN relaxation in a fixed cell, 7 runs (6 atoms, 500 k-points, spin-polarised): from 11 s (1 step) to 18 s (4 steps) on 16 vCPUs, summing to 99 s."]}}